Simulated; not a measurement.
{"material": "amorphous SiO₂/largely crystalline HfO₂ with an oxide layer of 50% In and 50% U", "family": "dipole layers between amorphous silica and largely crystalline hafnia", "design": {"dopant": "U", "codopant": "In", "share": 50}, "added_cations_1e14_per_cm2": {"In": 3.63, "U": 3.63}, "method": "Learned potentials made this structure. NEP89 quenched the two films, and PET-MAD relaxed them, and then, with every mass set to 25 u, melted the middle of the stack at 5000 K, held it at 3200 K for 4.5 ps, cooled it to 1400 K in 9 ps and then to 100 K, and relaxed it. r²SCAN at 500 eV (PAW, Γ point, dipole correction) then relaxed it for up to 12 steps, towards 0.12 eV/Å. Atoms tagged 0 stayed where the potentials put them, and those tagged 2 moved as one body. The undoped stacks' and crystalline oxides' values were calculated beforehand in the DFT code, with the same PAW files. A threshold shift is the vacuum step of a blank, which is the same stack with a layer of HfO₂, less this stack's.", "check_against_measurements": "This method missed its check: for six elements, differences between mean shifts were 0.32 V off, where 0.25 was allowed and predicting no change gives 0.44. That supports a large change's direction, and not its size. The other quantities are unchecked. No measured shift was compared for In. No measured shift was compared for U.", "limits": "There is no silicon channel, gate metal or fixed charge, and the layer was put at the interface by hand. The potentials have no explicit long-range electrostatics. PET-MAD's energies favour large dipoles more than r²SCAN's do, so it probably exaggerates differences between layers. The slab's free faces can set its gap. The melt's height is fixed by an assumed volume for each oxide, which the added thickness mostly repeats.", "note": "This is one small glass. Its step scatters from glass to glass by 0.6 to 1.2 V, depending on the layer, so only the mean of many is a prediction. A state's shares are as the DFT code divides it among the atoms, and another division would give other shares.", "zero_of_the_shifts": "The blank only adds HfO₂ to HfO₂, which should shift nothing, yet its vacuum step lies 0.26 ± 0.05 V from that of the stack with no layer, for an unknown cause. So the zero of these shifts is unsure by about that much, and those from the blank were mostly more negative than the measured ones. This layer's mean shift is negative from the blank and positive from the stack with no layer, so the calculation doesn't show which way it moves a threshold.", "threshold_shift_of_all_cells_V": {"mean": -0.14, "standard_error": 0.062, "cells": 125, "mean_from_the_stack_with_no_layer": 0.115}, "r2SCAN": {"vacuum_step_hafnia_less_silica_eV": -1.538, "slab_gap_eV": 1.78, "highest_filled_state_shares": {"O": 0.92, "Si": 0.03, "Hf": 0.0, "U": 0.04, "In": 0.01}, "lowest_empty_state_shares": {"O": 0.13, "Si": 0.0, "Hf": 0.01, "U": 0.86, "In": 0.0}, "threshold_shift_V": -0.05, "largest_force_left_eV_per_angstrom": 0.195, "dopants": {"In": {"effective_coordination_number": 4.5, "oxygen_bond_angstrom": 2.107, "share_of_its_oxygens_on_Si": 0.28, "share_of_its_oxygens_on_Hf": 0.5}, "U": {"effective_coordination_number": 4.97, "oxygen_bond_angstrom": 2.05, "share_of_its_oxygens_on_Si": 0.11, "share_of_its_oxygens_on_Hf": 0.58}}, "Si_O_Si_bridges": 45, "oxygens_on_one_Si": 6, "O_O_bonds": 0}, "structure_from_the_learned_potentials": {"cell_angstrom": [10.5, 10.5, 30.0], "elements": "O Si O O Si O O O O O O O Si Si O O Si Si O O Si O O O O O O Si Si O Si Si O Si Si Si O Si O O O Si Si O O O O O Si Si O O Si Si O O O O O O Si O O O O Si O O O O Si O O O O Hf O O Hf O O O O O O O Hf O O O O O O Hf O O O O Hf O O O Hf Hf O O Hf Hf O O O O O O O O Hf O Hf O Hf Hf O Hf O Hf O Hf O Hf Hf O Hf O O Hf O Hf Hf O O Hf O Hf O O U O In O U O O O In O O O O U In U In O O O O O O O", "tags": "11101010001001110000010010011111101100010101111100010010000101001011001012222211221111222121212211221211112221111112122212222121211121212221121111111111111111111111111111", "positions_angstrom": [[0.292, 4.73, 12.221], [1.924, 8.027, 12.011], [8.964, 2.727, 11.748], [10.174, 3.996, 5.333], [4.711, 2.194, 11.333], [6.128, 1.006, 5.811], [5.599, 1.34, 10.295], [4.032, 7.667, 8.434], [0.287, 7.834, 7.649], [8.171, 8.088, 7.998], [9.759, 7.84, 17.203], [9.475, 1.37, 5.724], [5.433, 10.312, 6.705], [3.604, 4.596, 9.644], [9.868, 8.536, 9.959], [9.656, 0.147, 11.472], [9.619, 8.668, 8.398], [2.504, 10.096, 6.966], [2.319, 4.42, 5.711], [2.261, 8.677, 6.164], [0.765, 8.012, 6.104], [6.877, 7.112, 10.001], [1.303, 0.606, 6.594], [10.314, 9.224, 5.493], [8.269, 8.412, 12.01], [5.412, 8.695, 6.387], [7.575, 3.194, 5.635], [2.297, 2.373, 12.733], [4.608, 8.872, 12.137], [2.225, 5.063, 10.381], [5.91, 6.291, 10.986], [8.469, 1.22, 11.35], [10.249, 3.941, 9.838], [4.936, 7.294, 7.13], [1.88, 5.095, 11.979], [10.36, 3.417, 11.35], [6.409, 2.52, 7.937], [6.594, 1.3, 8.998], [6.242, 6.45, 7.577], [4.042, 3.232, 10.315], [8.523, 5.543, 8.556], [9.629, 9.02, 11.493], [10.264, 0.127, 6.378], [8.015, 1.226, 9.769], [9.296, 5.818, 19.036], [2.106, 6.536, 12.613], [4.728, 5.674, 10.066], [5.293, 7.366, 12.062], [9.132, 2.937, 6.041], [0.816, 5.0, 5.965], [6.099, 10.469, 8.188], [2.226, 7.988, 10.405], [6.217, 2.586, 6.312], [9.75, 4.507, 8.43], [1.042, 2.343, 11.677], [9.269, 3.171, 7.645], [0.504, 5.069, 7.563], [4.152, 6.164, 6.253], [0.719, 6.55, 5.401], [4.436, 9.302, 10.549], [3.755, 4.588, 6.484], [2.787, 3.98, 12.74], [2.544, 9.824, 8.559], [3.454, 4.271, 8.048], [3.098, 8.872, 12.731], [7.463, 6.754, 8.57], [3.447, 1.427, 12.05], [6.305, 6.224, 14.457], [3.888, 0.28, 6.564], [4.923, 3.544, 5.985], [3.332, 8.719, 9.477], [9.679, 10.195, 7.84], [9.164, 0.633, 20.964], [2.759, 2.37, 22.647], [0.034, 2.362, 22.842], [4.163, 7.612, 23.137], [2.792, 0.614, 24.598], [8.043, 0.614, 24.599], [6.077, 6.045, 16.499], [9.017, 9.339, 19.132], [0.027, 5.859, 22.846], [8.037, 4.113, 24.613], [7.863, 9.759, 14.694], [6.639, 7.507, 20.465], [6.616, 4.167, 20.833], [1.35, 6.321, 15.832], [9.41, 4.109, 23.138], [2.787, 4.111, 24.608], [0.353, 0.607, 24.657], [7.002, 7.981, 16.639], [2.751, 5.856, 22.65], [4.519, 4.724, 16.184], [8.001, 5.857, 22.652], [2.554, 5.936, 20.552], [8.01, 2.373, 22.652], [0.034, 9.357, 22.838], [5.556, 9.566, 13.256], [1.339, 7.576, 20.725], [1.501, 2.362, 24.23], [8.04, 7.61, 24.603], [4.478, 7.184, 17.129], [5.599, 7.617, 24.667], [2.885, 5.775, 17.147], [10.381, 0.561, 19.278], [1.35, 6.083, 18.649], [6.62, 0.609, 20.885], [4.163, 4.113, 23.137], [6.752, 2.365, 24.234], [5.28, 9.361, 22.846], [1.369, 4.134, 20.53], [1.051, 9.368, 18.968], [3.823, 5.586, 19.015], [6.824, 0.5, 16.52], [3.89, 4.074, 21.027], [3.919, 0.675, 21.024], [0.349, 7.61, 24.662], [5.219, 4.022, 19.403], [5.603, 0.613, 24.66], [9.415, 7.608, 23.134], [5.596, 4.113, 24.666], [7.652, 9.314, 20.578], [4.169, 0.615, 23.134], [2.788, 7.61, 24.605], [6.747, 5.862, 24.238], [5.284, 2.366, 22.844], [7.829, 2.384, 20.546], [5.277, 5.865, 22.851], [2.475, 9.361, 20.501], [2.758, 9.36, 22.649], [10.373, 7.672, 19.23], [7.822, 5.812, 20.454], [4.764, 1.577, 15.196], [1.5, 9.357, 24.23], [9.129, 7.577, 20.966], [8.01, 9.36, 22.65], [2.556, 2.302, 20.508], [0.346, 4.109, 24.664], [9.42, 0.609, 23.132], [6.75, 9.362, 24.232], [3.853, 9.572, 19.051], [9.143, 4.089, 20.957], [1.496, 5.857, 24.234], [3.861, 7.581, 20.919], [5.226, 0.664, 19.409], [8.084, 5.448, 16.213], [1.382, 0.605, 20.773], [0.099, 4.011, 18.876], [9.195, 2.358, 19.029], [3.252, 2.895, 15.708], [9.158, 7.204, 14.493], [8.184, 9.527, 16.871], [3.938, 2.336, 19.028], [7.29, 2.773, 14.628], [6.812, 5.214, 11.722], [7.246, 7.982, 13.67], [6.449, 5.502, 18.555], [7.388, 0.861, 12.492], [1.179, 2.184, 18.886], [2.255, 3.907, 17.159], [6.452, 0.965, 14.339], [5.088, 7.821, 19.05], [9.87, 6.079, 15.866], [6.556, 4.336, 13.488], [2.014, 2.087, 14.282], [6.447, 9.571, 18.866], [0.458, 8.569, 12.318], [9.573, 0.322, 17.19], [5.521, 2.734, 12.622], [6.418, 2.359, 19.036], [10.145, 4.198, 17.018]]}, "structure_after_r2SCAN": {"cell_angstrom": [10.5, 10.5, 30.0], "elements": "O Si O O Si O O O O O O O Si Si O O Si Si O O Si O O O O O O Si Si O Si Si O Si Si Si O Si O O O Si Si O O O O O Si Si O O Si Si O O O O O O Si O O O O Si O O O O Si O O O O Hf O O Hf O O O O O O O Hf O O O O O O Hf O O O O Hf O O O Hf Hf O O Hf Hf O O O O O O O O Hf O Hf O Hf Hf O Hf O Hf O Hf O Hf Hf O Hf O O Hf O Hf Hf O O Hf O Hf O O U O In O U O O O In O O O O U In U In O O O O O O O", "tags": "11101010001001110000010010011111101100010101111100010010000101001011001012222211221111222121212211221211112221111112122212222121211121212221121111111111111111111111111111", "positions_angstrom": [[0.243, 4.671, 12.238], [1.902, 7.929, 11.983], [8.86, 2.719, 11.788], [10.174, 3.996, 5.333], [4.614, 2.066, 11.269], [6.128, 1.006, 5.811], [5.577, 1.272, 10.267], [4.032, 7.667, 8.434], [0.287, 7.834, 7.649], [8.171, 8.088, 7.998], [9.794, 7.19, 16.845], [9.475, 1.37, 5.724], [5.433, 10.312, 6.705], [3.577, 4.563, 9.646], [9.903, 8.516, 9.948], [9.659, 0.103, 11.462], [9.619, 8.668, 8.398], [2.504, 10.096, 6.966], [2.319, 4.42, 5.711], [2.261, 8.677, 6.164], [0.765, 8.012, 6.104], [6.821, 7.13, 9.975], [1.303, 0.606, 6.594], [10.314, 9.224, 5.493], [8.281, 8.348, 11.966], [5.412, 8.695, 6.387], [7.575, 3.194, 5.635], [2.199, 2.239, 12.659], [4.554, 8.886, 12.089], [2.175, 4.963, 10.37], [5.88, 6.31, 10.973], [8.46, 1.161, 11.359], [10.175, 3.933, 9.858], [4.936, 7.294, 7.13], [1.84, 4.996, 11.971], [10.276, 3.388, 11.351], [6.409, 2.52, 7.937], [6.594, 1.3, 8.998], [6.242, 6.45, 7.577], [4.086, 3.216, 10.293], [8.523, 5.543, 8.556], [9.641, 8.97, 11.476], [10.264, 0.127, 6.378], [8.007, 1.236, 9.788], [9.313, 5.154, 18.64], [2.107, 6.438, 12.579], [4.655, 5.676, 10.157], [5.374, 7.419, 12.112], [9.132, 2.937, 6.041], [0.816, 5.0, 5.965], [6.099, 10.469, 8.188], [2.196, 7.924, 10.378], [6.217, 2.586, 6.312], [9.75, 4.507, 8.43], [0.911, 2.272, 11.642], [9.269, 3.171, 7.645], [0.504, 5.069, 7.563], [4.152, 6.164, 6.253], [0.719, 6.55, 5.401], [4.395, 9.255, 10.511], [3.755, 4.588, 6.484], [2.694, 3.838, 12.719], [2.544, 9.824, 8.559], [3.454, 4.271, 8.048], [3.072, 8.76, 12.713], [7.463, 6.754, 8.57], [3.29, 1.32, 11.86], [6.261, 5.702, 14.288], [3.888, 0.28, 6.564], [4.923, 3.544, 5.985], [3.287, 8.686, 9.453], [9.679, 10.195, 7.84], [9.111, -0.049, 20.605], [2.715, 1.709, 22.292], [-0.01, 1.701, 22.487], [4.12, 6.951, 22.782], [2.748, -0.048, 24.243], [7.999, -0.047, 24.244], [6.057, 5.42, 16.263], [8.998, 8.66, 18.79], [-0.017, 5.198, 22.491], [7.993, 3.452, 24.258], [7.633, 9.043, 14.588], [6.621, 6.875, 20.12], [6.572, 3.521, 20.481], [1.349, 5.706, 15.517], [9.366, 3.448, 22.783], [2.744, 3.45, 24.253], [0.309, -0.054, 24.302], [7.012, 7.297, 16.549], [2.707, 5.195, 22.295], [4.479, 4.056, 16.163], [7.957, 5.195, 22.297], [2.508, 5.314, 20.23], [7.966, 1.711, 22.297], [-0.01, 8.696, 22.483], [5.351, 9.842, 13.08], [1.302, 6.942, 20.429], [1.457, 1.7, 23.875], [7.996, 6.949, 24.248], [4.458, 6.592, 16.794], [5.555, 6.955, 24.312], [2.863, 5.245, 16.881], [10.358, -0.1, 18.94], [1.344, 5.527, 18.328], [6.568, -0.034, 20.534], [4.12, 3.452, 22.782], [6.708, 1.704, 23.879], [5.236, 8.7, 22.49], [1.343, 3.481, 20.128], [1.035, 8.71, 18.642], [3.839, 5.049, 18.74], [6.919, 0.089, 16.34], [3.85, 3.39, 20.651], [3.883, 0.043, 20.649], [0.305, 6.949, 24.307], [5.179, 3.39, 19.04], [5.559, -0.048, 24.305], [9.371, 6.947, 22.779], [5.552, 3.452, 24.311], [7.625, 8.681, 20.243], [4.125, -0.046, 22.778], [2.744, 6.948, 24.25], [6.703, 5.201, 23.882], [5.241, 1.704, 22.49], [7.792, 1.747, 20.196], [5.233, 5.203, 22.496], [2.451, 8.724, 20.161], [2.714, 8.699, 22.294], [10.37, 7.015, 18.919], [7.805, 5.151, 20.082], [4.698, 1.026, 15.244], [1.456, 8.696, 23.875], [9.098, 6.904, 20.611], [7.966, 8.699, 22.295], [2.534, 1.644, 20.145], [0.302, 3.447, 24.309], [9.376, -0.052, 22.777], [6.706, 8.7, 23.877], [3.841, 8.926, 18.711], [9.105, 3.447, 20.589], [1.452, 5.196, 23.879], [3.82, 6.957, 20.595], [5.206, 0.035, 19.04], [8.124, 4.915, 15.962], [1.343, -0.038, 20.44], [0.103, 3.323, 18.473], [9.185, 1.696, 18.702], [3.197, 2.272, 15.74], [9.205, 6.408, 14.097], [8.14, 8.887, 16.641], [3.889, 1.692, 18.61], [7.173, 2.507, 14.613], [6.895, 5.322, 11.731], [7.392, 7.283, 13.406], [6.467, 4.866, 18.274], [7.441, 0.761, 12.53], [1.166, 1.485, 18.513], [2.116, 3.392, 17.066], [6.441, 0.638, 14.351], [5.064, 7.184, 18.744], [9.9, 5.442, 15.625], [6.718, 3.93, 13.197], [1.944, 1.83, 14.178], [6.45, 8.966, 18.501], [0.45, 8.498, 12.321], [9.577, -0.36, 16.871], [5.374, 2.538, 12.611], [6.385, 1.735, 18.698], [10.057, 3.394, 16.656]]}, "run_times": ["melt and quench of 2 cells with the learned potential PET-MAD, 64 runs (170 atoms): 2,720 to 5,560 s each on 4 vCPUs (AMD EPYC, Intel Xeon).", "r²SCAN relaxation, 128 runs (170 atoms): 458 to 3,159 s each on 16 vCPUs (AMD EPYC, Intel Xeon).", "HSE06 single point, 4 runs (170 atoms): 828 to 1,350 s each on 16 vCPUs (AMD EPYC, Intel Xeon)."]}